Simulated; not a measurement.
{"formula": "Ba2VSe5", "space_group": "Cm", "property": "Bader charges", "method": {"name": "r²SCAN+rVV10, with Bader's analysis of the density", "program": "our DFT code", "known_error": "In our tests on over 100 crystals, our DFT code's and VASP's mean charges of an element differed by 0.01 e in the median, and by about 0.3 e at most, in perchlorates, where our DFT code's match a calculation with all the electrons."}, "notes": ["Sites are numbered by element in the order of the structure's list, and are given only where an element's atoms differ by 0.05 e or more.", "A Bader charge is not an oxidation state: in a salt it's usually smaller, and in an alloy it also counts how the atoms share the space.", "Our own script averages the atoms' charges, and gives any maximum of the density on a bond between two like atoms of a non-metal or metalloid to those atoms.", "Electrons between the atoms, as in an electride, count as an atom's unless the density has a maximum there."], "structure": {"cell": {"a": 11.687, "b": 6.994, "c": 7.445, "beta": 128.43}, "sites": [["Ba", "2a", 0, 0, 0], ["Ba", "2a", 0.4942, 0, 0.5013], ["V", "2a", 0.1887, 0, 0.6472], ["Se", "2a", 0.9485, 0, 0.4134], ["Se", "4b", 0.2535, 0.2032, 0.9767], ["Se", "4b", 0.2518, 0.2519, 0.5159]], "relaxed_in": "r²SCAN+rVV10", "starting_structure": "a calculated one from the Alexandria database"}, "values": {"mean_charges_e": {"Ba": 1.47, "V": 1.42, "Se": -0.87}, "charges_of_unlike_sites_e": {"Se1": -0.69, "Se2": -0.86, "Se3": -0.98}, "mean_basin_volumes_Å3": {"Ba": 27.9, "V": 10.3, "Se": 33.7}}, "ground_state": {"method": "r²SCAN+rVV10", "program": "our DFT code", "energy_above_hull_meV_per_atom": 105, "magnetic_order": "none"}, "run_times": {"this_property": ["Our DFT code, r²SCAN+rVV10 single point with Bader charges (8 atoms, 392 k-points): 25 s on 16 vCPUs (AMD EPYC)."]}}